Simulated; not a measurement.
{"formula": "C4H16Cl2N2O10", "space_group": "P2_1/c", "property": "effective masses", "method": {"name": "r²SCAN+rVV10 without spin–orbit coupling or phonons, as the bare bands' conductivity masses, averaged over each edge's carriers at 300 K", "program": "The DFT code and BoltzTraP2 26.3.1"}, "notes": ["A carrier's mass is the harmonic mean over directions.", "The distance to the next band is the least at one k-point, among the states within 0.1 eV of the edge.", "A density-of-states mass gives the effective density of states at 300 K, and can lie under the conductivity mass where a band isn't parabolic.", "Values are capped at 50 mₑ. A heavier mass is only rough, and the interpolation's noise can make it far too light.", "The remaining notes are on the crystal's structure and ground state.", "In a crystal of molecules, the gap in r²SCAN+rVV10 was typically 35 to 45% narrower than by G₀W₀ in our tests."], "caution": "Some of these results are doubtful; see the notes after them.", "values": {"electron_mass_mₑ": 0.85, "electron_masses_by_direction_mₑ": {"at 6° from a": 0.67, "along b": 0.83, "at 6° from the normal to the ab plane": 1.2}, "electron_density_of_states_mass_mₑ": 0.86, "effective_density_of_conduction_states_at_300_K_per_cm3": 2e+19, "conduction_bottom_at": "Γ", "distance_to_the_next_conduction_band_eV": 0.24, "hole_mass_mₑ": 50, "hole_masses_by_direction_mₑ": {"at 13° from the normal to the bc plane": 35, "along b": 47, "at 13° from c": "over 50"}, "hole_density_of_states_mass_mₑ": 22, "effective_density_of_valence_states_at_300_K_per_cm3": 2.6e+21, "valence_top_at": "Γ", "distance_to_the_next_valence_band_eV": 0.0}, "structure": {"cell": {"a": 6.994, "b": 6.368, "c": 14.493, "beta": 114.81}, "sites": [["C", "4e", 0.1509, 0.05, 0.4594], ["C", "4e", 0.2024, 0.602, 0.0464], ["H", "4e", 0.0635, 0.2094, 0.0301], ["H", "4e", 0.0423, 0.6844, 0.5956], ["H", "4e", 0.0803, 0.5279, 0.8858], ["H", "4e", 0.1488, 0.1123, 0.1993], ["H", "4e", 0.27, 0.5222, 0.1197], ["H", "4e", 0.2911, 0.1338, 0.4656], ["H", "4e", 0.311, 0.7221, 0.0443], ["H", "4e", 0.3471, 0.0556, 0.18], ["O", "4e", 0.0806, 0.6809, 0.261], ["O", "4e", 0.1945, 0.069, 0.1476], ["O", "4e", 0.2527, 0.5133, 0.4206], ["O", "4e", 0.3779, 0.0364, 0.7935], ["O", "4e", 0.4201, 0.7069, 0.8753], ["N", "4e", 0.0047, 0.7068, 0.0378], ["Cl", "4e", 0.2837, 0.6131, 0.3384]], "relaxed_in": "r²SCAN+rVV10", "starting_structure": "a measured one from the Crystallography Open Database"}, "ground_state": {"method": "r²SCAN+rVV10", "program": "dft", "energy_above_hull_meV_per_atom": 584, "magnetic_order": "none"}, "notes_on_the_results": {"notes": ["Holes, whose edge lies at Γ: 35.3 mₑ at 13° from the normal to the bc plane, 46.9 along b and 92 at 13° from c, with a harmonic mean of 49.5. Their density-of-states mass, with all bands and valleys, is 22.2 mₑ. At the edge's own wavevector, the next band lies 0.03 eV lower. Among the states within 0.1 eV of the edge, that vertical distance falls to zero.", "The remaining notes are on the crystal's structure and ground state.", "Its volume ends 7% smaller than in the measured structure from which it began. The calculation leaves out thermal and zero-point expansion."], "on_the_method": {"known_error": "We have no test on crystals of molecules or on bands as narrow as its holes', whose masses depend strongly on the functional, and whose real carriers often hop as small polarons."}}, "run_times": {"this_property": ["r²SCAN+rVV10 single point with band energies, 7 runs (68 atoms, 18 k-points): from 8 s (bands at 1 k-point) to 2.2 min (bands at 320 k-points) on 16 vCPUs, summing to 6.8 min.", "BoltzTraP2, band interpolation and Boltzmann transport (68 atoms, 14 bands, 348 irreducible k-points): 10 s on 4 vCPUs (AMD EPYC).", "Together these used 1.8 vCPU-hours."]}}